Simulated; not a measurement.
{"formula": "Na2CuMnBr6", "space_group": "P1", "property": "Bader charges", "method": {"name": "r²SCAN+U+rVV10 (U = 1.7 eV on Mn), with Bader's analysis of the density", "program": "our DFT code", "known_error": "In our tests on over 100 crystals, our DFT code's and VASP's mean charges of an element differed by 0.01 e in the median, and by about 0.3 e at most, in perchlorates, where our DFT code's match a calculation with all the electrons."}, "notes": ["Sites are numbered by element in the order of the structure's list, and are given only where an element's atoms differ by 0.05 e or more.", "A Bader charge is not an oxidation state: in a salt it's usually smaller, and in an alloy it also counts how the atoms share the space.", "Our own script averages the atoms' charges, and gives any maximum of the density on a bond between two like atoms of a non-metal or metalloid to those atoms.", "The remaining notes are on the crystal's structure and ground state.", "r²SCAN binds monovalent Cu in halides too weakly against divalent Cu and the metal, by 0.3 to 0.5 eV for each Cu atom in our tests against measurement. So it makes the real CuCl, CuBr and CuI unstable, and halides with less Cu too stable.", "r²SCAN+U+rVV10 can choose the wrong magnetic order, or give one to a crystal that really has none."], "caution": "The crystal's structure or ground state is in some doubt; see the notes after the results.", "structure": {"cell": {"a": 6.696, "b": 7.428, "c": 11.911, "alpha": 98.73, "beta": 90.25, "gamma": 109.34}, "sites": [["Na", "1a", 0, 0, 0], ["Na", "1a", 0.0303, 0.5503, 0.1675], ["Na", "1a", 0.3109, 0.5963, 0.7672], ["Na", "1a", 0.5803, 0.1651, 0.5143], ["Cu", "1a", 0.0342, 0.0726, 0.3296], ["Cu", "1a", 0.5524, 0.0995, 0.8208], ["Mn", "1a", 0.047, 0.1194, 0.6625], ["Mn", "1a", 0.5172, 0.0183, 0.1656], ["Br", "1a", 0.2578, 0.7691, 0.9985], ["Br", "1a", 0.2712, 0.257, 0.199], ["Br", "1a", 0.2743, 0.8785, 0.3332], ["Br", "1a", 0.2959, 0.368, 0.5462], ["Br", "1a", 0.2983, 0.2683, 0.8679], ["Br", "1a", 0.3052, 0.9075, 0.6573], ["Br", "1a", 0.727, 0.2325, 0.0145], ["Br", "1a", 0.7451, 0.7917, 0.1632], ["Br", "1a", 0.7507, 0.8699, 0.7864], ["Br", "1a", 0.8153, 0.2854, 0.3248], ["Br", "1a", 0.8287, 0.9065, 0.4768], ["Br", "1a", 0.8376, 0.3614, 0.7212]], "relaxed_in": "r²SCAN+U+rVV10 (U = 1.7 eV on Mn)", "starting_structure": "a calculated one from the Alexandria database"}, "values": {"mean_charges_e": {"Na": 0.87, "Cu": 0.84, "Mn": 1.35, "Br": -0.66}, "charges_of_unlike_sites_e": {"Br1": -0.78, "Br2": -0.61, "Br3": -0.61, "Br4": -0.75, "Br5": -0.62, "Br6": -0.6, "Br7": -0.64, "Br8": -0.73, "Br9": -0.62, "Br10": -0.62, "Br11": -0.57, "Br12": -0.71}, "mean_basin_volumes_Å3": {"Na": 9.5, "Cu": 12.4, "Mn": 12.3, "Br": 37.4}}, "ground_state": {"method": "r²SCAN+U+rVV10", "program": "our DFT code", "energy_above_hull_meV_per_atom": 50, "magnetic_order": "ferrimagnetic", "kind_of_order_is_decided_in_this_method": false}, "notes_on_the_results": {"notes": ["The basins leave out 3% of the cell, where the density is under 0.001 electrons per bohr³.", "The remaining notes are on the crystal's structure and ground state.", "The crystal's relaxation began in space group R3 with 10 atoms in the primitive cell, and didn't keep that symmetry.", "The magnetic order is undecided, since an order that lay near or below parallel spins in rougher runs has no final run on this structure.", "The crystal has moments on Cu, which has no U, and in our tests on such compounds the gap in r²SCAN+U+rVV10 was typically a third of HSE06's."]}, "run_times": {"this_property": ["Our DFT code, r²SCAN+U+rVV10 single point with Bader charges (40 atoms, 128 k-points, spin-polarised): 7.9 min on 32 vCPUs (AMD EPYC)."]}}